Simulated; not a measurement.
{"formula": "Er2Au5F21", "space_group": "P-1", "property": "band gap", "method": {"name": "HSE06, without phonons or spin–orbit coupling, but for the values that name the coupling", "program": "our DFT code", "known_error": "In our one test on a compound with trivalent Cu, Ag or Au, the mixed-valent AgO, HSE06's gap was a few tenths of an eV narrower than the measured one, though it often overstates other metals' gaps between d levels."}, "notes": ["If this gap lies between the filled and the empty d levels of Au, excitations within that shell can absorb light far below it.", "HSE06's band edges were sought on its k-mesh, at points where the ground state's bands lie at or near their edges, and where its own levels pointed to a narrower gap. So a place that symmetry doesn't fix is usually taken from those bands, and is only rough.", "Real 4f levels can lie within the gap, and absorb light below it.", "Coordinates of k are in the reciprocal axes of the conventional cell.", "The remaining notes are on the crystal's structure and ground state.", "Er is calculated as trivalent, with its 4f electrons held in the core, so their moment and levels are left out. Its PAW file is pslibrary's, regenerated with an added f projector that was set by agreement with VASP.", "The ground state's values with spin–orbit coupling are our DFT code's without it, plus the changes that VASP finds in r²SCAN, since our DFT code can't add it with our PAW files that hold 4f electrons in the core."], "caution": "The crystal's structure or ground state is in some doubt; see the notes after the results.", "values": {"band_gap_eV": 3.99, "gap_type": "direct", "valence_top_at": "near k = (0.17, −0.27, 0.09)", "conduction_bottom_at": "near k = (0.17, −0.27, 0.09)", "least_direct_gap_eV": 3.99, "band_gap_with_spin_orbit_eV": 3.86, "least_direct_gap_with_spin_orbit_eV": 3.86}, "structure": {"cell": {"a": 7.8, "b": 8.969, "c": 11.773, "alpha": 89.11, "beta": 87.16, "gamma": 87.37}, "sites": [["Er", "2i", 0.1641, 0.183, 0.9969], ["Er", "2i", 0.1763, 0.3134, 0.4948], ["Au", "2i", 0.058, 0.507, 0.7881], ["Au", "2i", 0.0609, 0.9808, 0.7004], ["Au", "2i", 0.3167, 0.7199, 0.4049], ["Au", "2i", 0.3369, 0.7769, 0.0938], ["Au", "2i", 0.477, 0.7485, 0.7607], ["F", "1a", 0, 0, 0], ["F", "1g", 0, 0.5, 0.5], ["F", "2i", 0.0047, 0.1449, 0.4214], ["F", "2i", 0.0711, 0.3967, 0.0876], ["F", "2i", 0.082, 0.1237, 0.1878], ["F", "2i", 0.0735, 0.7235, 0.3747], ["F", "2i", 0.0954, 0.3861, 0.3106], ["F", "2i", 0.0984, 0.7322, 0.0727], ["F", "2i", 0.1443, 0.1111, 0.812], ["F", "2i", 0.201, 0.4135, 0.6679], ["F", "2i", 0.2052, 0.3965, 0.8904], ["F", "2i", 0.2041, 0.0859, 0.5903], ["F", "2i", 0.29, 0.7154, 0.8672], ["F", "2i", 0.3194, 0.7411, 0.6427], ["F", "2i", 0.3242, 0.9705, 0.0156], ["F", "2i", 0.3355, 0.5063, 0.4446], ["F", "2i", 0.3068, 0.9232, 0.3578], ["F", "2i", 0.3417, 0.2111, 0.3539], ["F", "2i", 0.3577, 0.5914, 0.1745], ["F", "2i", 0.3728, 0.2448, 0.1109], ["F", "2i", 0.4262, 0.1843, 0.8837], ["F", "2i", 0.4428, 0.2687, 0.5647]], "relaxed_in": "r²SCAN", "starting_structure": "a measured one from the Crystallography Open Database"}, "ground_state": {"method": "r²SCAN", "program": "our DFT code", "energy_above_hull_meV_per_atom": 0, "band_gap_eV": 2.32, "band_gap_with_spin_orbit_eV": 2.19, "magnetic_order_without_4f_moments": "none"}, "notes_on_the_results": {"notes": ["The conduction bands are as low at Γ, to within 0.01 eV.", "The gap with spin–orbit coupling is HSE06's, less the 0.13 eV that the coupling takes from the gap in VASP's r²SCAN on this structure. That is only an estimate, and may be too wide, since VASP's band edges weren't searched for. The least direct gap with it is estimated in the same way. The coupling can't be added in our DFT code, since our PAW files with 4f electrons in the core are only scalar-relativistic.", "In hindsight, the test on AgO probably shows no error of HSE06's.", "The remaining notes are on the crystal's structure and ground state.", "The ground state's band edges weren't searched for again with spin–orbit coupling, so its gap with that may be too wide."]}, "run_times": {"this_property": ["Our DFT code, HSE06 single point with band energies (56 atoms, 12 k-points, bands at 8 k-points): 28 min on 32 vCPUs (AMD EPYC)."]}}